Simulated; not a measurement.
{"formula": "Cu3AmS3", "space_group": "P-31m", "property": "relaxed structure and formation energy", "method": {"name": "r²SCAN", "program": "dft", "known_error": "On compounds of Pa to Cm in our tests, with or without rVV10, it missed over 50 measured formation enthalpies by 0.07 to 0.08 eV per atom and 147 volumes by 2.2% on average."}, "notes": ["DFT took every step of the relaxation. No distortion of lower symmetry was looked for, except any that an order of spins or orbitals brings, so the crystal may be unstable against one.", "The values with spin–orbit coupling rest on a further run, with no atom moved and the spins started along c. All the others leave it out. With Pa to Cm we haven't tested the coupling's effect on the formation energy against measurement, and it can differ much between functionals and between programs.", "The hull is built from a list of measured and predicted phases of these elements, in the same method. Most of those were relaxed by a learned potential and then loosely by DFT, which in a few left the potential's cell as it was.", "In our tests the cohesive energies of 22 transition metals missed by 0.4 eV per atom on average, and a compound carries its elements' errors in proportion.", "In our tests the cohesive energies of Th to Cm missed by up to 1 eV per atom.", "The density takes Am's mass number as 243.", "The states at the Fermi level are averaged over about 0.1 eV.", "Nearly all the compounds of Am from which the hull is built are copies of like elements' compounds, so a missing competing phase is likelier than usual.", "A partly filled 5f shell has several states in r²SCAN, and a calculation can end in one that is up to 0.1 eV per atom above the lowest, with another gap and another ranking of the magnetic orders. In our tests against measurement, r²SCAN bound trivalent americium too weakly, by about 0.8 eV for each Am atom, and tetravalent by 0.4. So it can make americium divalent where it really isn't.", "The moments on americium are the spins alone, without the orbital moment. In trivalent americium, the usual kind, the orbital moment cancels the spin, so americium may really have no moment.", "Americium has no stable isotope, so this crystal is radioactive.", "r²SCAN puts the filled 5f levels of americium too high and the empty ones too low, which can close a gap, and then makes its magnetic order unreliable.", "r²SCAN can give a metal moments that are too large, or that the real one lacks, and can choose the wrong order."], "caution": "Some of these results are doubtful; see the notes after them.", "values": {"formation_energy_eV_per_atom": -0.889, "energy_above_hull_meV_per_atom": 0, "cohesive_energy_eV_per_atom": 4.15, "band_gap_eV": 0.0, "states_at_fermi_level_per_eV_per_atom": 0.51, "unenhanced_sommerfeld_coefficient_mJ_per_K2_per_mol_of_atoms": 1.21, "density_g_per_cm3": 6.97, "volume_Å3_per_atom": 18.04, "magnetic_order": "ferromagnetic", "kind_of_order_is_decided_in_this_method": true, "net_moment_μB_per_formula_unit": 6.0, "formation_energy_with_spin_orbit_eV_per_atom": -0.901, "band_gap_with_spin_orbit_eV": 0.0, "states_at_fermi_level_with_spin_orbit_per_eV_per_atom": 0.56, "dimensions_of_bonding": 3, "is_polar": false, "nearest_neighbours_Å": {"Cu–S": 2.32, "Am–S": 2.81}, "neighbours": {"Cu": "4 S (1 at 2.32, 2 at 2.35 and 1 at 2.39 Å) and 3 Cu (1 at 2.73 and 2 at 2.79 Å) [CuS₄ tetrahedron]", "Am": "6 S at 2.81 Å [AmS₆ octahedron, angles 87 to 94°]", "S": "4 Cu (1 at 2.32, 2 at 2.35 and 1 at 2.39 Å) and 2 Am at 2.81 Å"}, "shortest_distances_of_other_pairs_Å": {"Cu–Am": 3.3, "Am–Am": 3.85}, "lowest_mixture_of_other_formulas": [{"formula": "Cu3S2", "space_group": "P-42_1m", "share_of_atoms": 0.536, "formation_energy_eV_per_atom": -0.267, "structure_is_by_analogy": true}, {"formula": "CuAm2S3", "space_group": "Pnma", "share_of_atoms": 0.429, "formation_energy_eV_per_atom": -1.723, "structure_is_by_analogy": true}, {"formula": "Cu", "share_of_atoms": 0.036}], "energy_above_that_mixture_meV_per_atom": -8}, "structure": {"cell": {"a": 6.671, "c": 6.553}, "sites": [["Cu", "6k", 0.3373, 0, 0.3739], ["Am", "2c", "1/3", "2/3", 0], ["S", "6k", 0.3321, 0, 0.738]], "relaxed_in": "r²SCAN", "before_relaxation": {"source": "a guess, made by putting other elements into another crystal's structure, with its cell estimated from like compounds, by learned potentials and a fit to DFT's volumes", "space_group": "P-31m", "cell": {"a": 6.695, "c": 6.612}, "sites": [["Cu", "6k", 0.338, 0, 0.3721], ["Am", "2c", "1/3", "2/3", 0], ["S", "6k", 0.3302, 0, 0.734]]}}, "notes_on_the_results": {"notes": ["Through its 4 S, Cu shares edges with 3 Cu and 2 Am, and corners with 6 Cu (Cu–S–Cu 110 to 112°) and 4 Am. Through its 6 S, Am shares edges with 6 Cu and 3 Am, and corners with 12 Cu.", "The formation energy is relative to fcc Cu, distorted double hcp Am (antiferromagnetic in r²SCAN, unlike the real metal) and orthorhombic S₈.", "Another structure of this formula, one built by analogy with a form of GdCu₃S₃, in space group R-3, lies 3 meV per atom below the crystal, which counts as a tie, and has nearly the same volume.", "The relaxed crystal is itself among the listed phases, one built by analogy with a form of ErCu₃S₃."]}, "run_times": {"relaxation_and_ground_state": ["r²SCAN single point, 8 runs (14 atoms, spin-polarised): from 44 s (4×4×4 k-mesh) to 2.9 min (4×4×4 k-mesh, light settings) on 4 vCPUs (Intel Xeon), summing to 15 min.", "r²SCAN single point, 11 runs (spin-polarised): from 21 s (14 atoms, 192 k-points, light settings) to 5.2 min (56 atoms, 128 k-points) on 16 vCPUs (Intel Xeon), summing to 21 min.", "r²SCAN relaxation, 2 runs (spin-polarised, 7 steps): 3.0 min (14 atoms, 192 k-points) and 6.4 min (28 atoms, 72 k-points) on 16 vCPUs (Intel Xeon).", "r²SCAN single point with band energies, 2 runs (14 atoms, 8×8×8 k-mesh, spin-polarised): 77 s (bands at 3 k-points) and 2.1 min (bands at 116 k-points) on 16 vCPUs (Intel Xeon).", "r²SCAN single point with density of states (14 atoms, 81 k-points, 648-point k-mesh for the density of states, spin-polarised): 47 s on 16 vCPUs (Intel Xeon).", "r²SCAN+SOC single point with density of states (14 atoms, 81 k-points, 648-point k-mesh for the density of states): 2.7 min on 16 vCPUs (AMD EPYC).", "Together these used 11 vCPU-hours."]}}